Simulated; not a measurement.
{"formula": "RbSrF3", "space_group": "P4/mbm", "property": "spin–orbit splittings at the band edges", "method": {"name": "r²SCAN with spin–orbit coupling", "program": "dft", "known_error": "In our tests on 11 semiconductors with no atom heavier than tellurium, r²SCAN's split-off energies were typically 5% under the measured ones (in Carrier and Wei, arXiv:cond-mat/0403409), while its gaps are usually too narrow, and its spin splittings have had only one test against measurement (Sakano et al., arXiv:1205.3005)."}, "notes": ["The bands, and so the gap, were made self-consistent with spin–orbit coupling, with no atom moved.", "The crystal has an inversion, which with time reversal keeps every level twofold, so no band's spins are split.", "The remaining notes are on the crystal's structure and ground state.", "The gap of a halide in r²SCAN is typically 25 to 35% too narrow, by our tests."], "structure": {"cell": {"a": 6.504, "c": 4.773}, "sites": [["Rb", "2c", 0, 0.5, 0.5], ["Sr", "2a", 0, 0, 0], ["F", "2b", 0, 0, 0.5], ["F", "4g", 0.1785, 0.6785, 0]], "relaxed_in": "r²SCAN", "starting_structure": "a calculated one from the Alexandria database"}, "values": {"r²SCAN_gap_without_the_coupling_eV": 6.84, "r²SCAN_gap_with_the_coupling_eV": 6.81, "valence_top_at": "Γ", "conduction_bottom_at": "Γ", "valence_spin_splitting_meV": 0, "valence_spin_splitting_coefficient_α_eV_Å": 0, "conduction_spin_splitting_meV": 0, "conduction_spin_splitting_coefficient_α_eV_Å": 0}, "ground_state": {"method": "r²SCAN", "program": "dft", "energy_above_hull_meV_per_atom": 51, "magnetic_order": "none"}, "notes_on_the_results": {"notes": ["Without the coupling, neither edge is a threefold level that lies clear of the other bands, so no split-off energy is given.", "The remaining notes are on the crystal's structure and ground state.", "Another structure of this formula, one from OQMD in space group Pnma, lies 9 meV per atom below the crystal."]}, "run_times": {"this_property": ["r²SCAN+SOC single point with band energies (10 atoms, 48 k-points, with a search for the band edges over many further k-points): 9 s on 16 vCPUs (AMD EPYC)."]}}